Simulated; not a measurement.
{"formula": "ZnS2O6·6H2O", "space_group": "P-1", "property": "Bader charges", "method": {"name": "r²SCAN+rVV10, with Bader's analysis of the density", "program": "our DFT code", "known_error": "In our tests on over 100 crystals, our DFT code's and VASP's mean charges of an element differed by 0.01 e in the median, and by about 0.3 e at most, in perchlorates, where our DFT code's match a calculation with all the electrons."}, "notes": ["Sites are numbered by element in the order of the structure's list, and are given only where an element's atoms differ by 0.05 e or more.", "A Bader charge is not an oxidation state: in a salt it's usually smaller, and in an alloy it also counts how the atoms share the space.", "Our own script averages the atoms' charges, and gives any maximum of the density on a bond between two like atoms of a non-metal or metalloid to those atoms.", "The remaining notes are on the crystal's structure and ground state.", "In a crystal of molecules, the gap in r²SCAN+rVV10 was typically 35 to 45% narrower than by G₀W₀ in our tests."], "values": {"mean_charges_e": {"Zn": 1.47, "H": 0.64, "S": 3.31, "O": -1.31}, "charges_of_unlike_sites_e": {"O1": -1.25, "O2": -1.24, "O3": -1.38, "O4": -1.23, "O5": -1.39, "O6": -1.38}, "mean_basin_volumes_Å3": {"Zn": 8.6, "H": 1.9, "S": 5.6, "O": 18.2}}, "structure": {"cell": {"a": 6.299, "b": 6.761, "c": 6.663, "alpha": 101.69, "beta": 94.69, "gamma": 95.03}, "sites": [["Zn", "1a", 0, 0, 0], ["H", "2i", 0.193, 0.0797, 0.3963], ["H", "2i", 0.075, 0.4121, 0.1733], ["H", "2i", 0.1709, 0.6652, 0.8416], ["H", "2i", 0.1919, 0.8467, 0.301], ["H", "2i", 0.2977, 0.1402, 0.8044], ["H", "2i", 0.4017, 0.1561, 0.0277], ["S", "2i", 0.4943, 0.4539, 0.6453], ["O", "2i", 0.0354, 0.6956, 0.8952], ["O", "2i", 0.1229, 0.9679, 0.2899], ["O", "2i", 0.292, 0.6022, 0.3065], ["O", "2i", 0.3031, 0.0696, 0.9183], ["O", "2i", 0.3248, 0.285, 0.6048], ["O", "2i", 0.4421, 0.6334, 0.7871]], "relaxed_in": "r²SCAN+rVV10", "starting_structure": "a measured one from the Crystallography Open Database"}, "ground_state": {"method": "r²SCAN+rVV10", "program": "our DFT code", "energy_above_hull_meV_per_atom": 34, "magnetic_order": "none"}, "notes_on_the_results": {"notes": ["The basins leave out 6% of the cell, where the density is under 0.001 electrons per bohr³."]}, "run_times": {"this_property": ["Our DFT code, r²SCAN+rVV10 single point with Bader charges (27 atoms, 144 k-points): 14 s on 16 vCPUs (AMD EPYC)."]}}